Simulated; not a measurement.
{"material": "amorphous SiO₂/largely crystalline HfO₂ with an oxide layer of 75% La and 25% Ba", "family": "dipole layers between amorphous silica and largely crystalline hafnia", "design": {"dopant": "La", "codopant": "Ba", "share": 25}, "added_cations_1e14_per_cm2": {"Ba": 1.81, "La": 5.44}, "method": "Learned potentials made this structure. NEP89 quenched the two films, and PET-MAD relaxed them, and then, with every mass set to 25 u, melted the middle of the stack at 5000 K, held it at 3200 K for 4.5 ps, cooled it to 1400 K in 9 ps and then to 100 K, and relaxed it. r²SCAN at 500 eV (PAW, Γ point, dipole correction) then relaxed it for up to 12 steps, towards 0.12 eV/Å. Atoms tagged 0 stayed where the potentials put them, and those tagged 2 moved as one body. The undoped stacks' and crystalline oxides' values were calculated beforehand in the DFT code, with the same PAW files. A threshold shift is the vacuum step of a blank, which is the same stack with a layer of HfO₂, less this stack's.", "check_against_measurements": "This method missed its check: for six elements, differences between mean shifts were 0.32 V off, where 0.25 was allowed and predicting no change gives 0.44. That supports a large change's direction, and not its size. The other quantities are unchecked. No measured shift was compared for Ba.", "limits": "There is no silicon channel, gate metal or fixed charge, and the layer was put at the interface by hand. The potentials have no explicit long-range electrostatics. PET-MAD's energies favour large dipoles more than r²SCAN's do, so it probably exaggerates differences between layers. The slab's free faces can set its gap. The melt's height is fixed by an assumed volume for each oxide, which the added thickness mostly repeats.", "note": "This is one small glass. Its step scatters from glass to glass by 0.6 to 1.2 V, depending on the layer, so only the mean of many is a prediction. A state's shares are as the DFT code divides it among the atoms, and another division would give other shares.", "zero_of_the_shifts": "The blank only adds HfO₂ to HfO₂, which should shift nothing, yet its vacuum step lies 0.26 ± 0.05 V from that of the stack with no layer, for an unknown cause. So the zero of these shifts is unsure by about that much, and those from the blank were mostly more negative than the measured ones.", "threshold_shift_of_all_cells_V": {"mean": -0.888, "standard_error": 0.074, "cells": 128, "mean_from_the_stack_with_no_layer": -0.624}, "r2SCAN": {"vacuum_step_hafnia_less_silica_eV": 0.133, "slab_gap_eV": 3.6, "highest_filled_state_shares": {"O": 0.95, "Si": 0.0, "Hf": 0.05, "La": 0.0, "Ba": 0.0}, "lowest_empty_state_shares": {"O": 0.38, "Si": 0.06, "Hf": 0.1, "La": 0.45, "Ba": 0.01}, "threshold_shift_V": -1.472, "largest_force_left_eV_per_angstrom": 0.593, "dopants": {"Ba": {"effective_coordination_number": 5.59, "oxygen_bond_angstrom": 2.722, "share_of_its_oxygens_on_Si": 0.83, "share_of_its_oxygens_on_Hf": 0.42}, "La": {"effective_coordination_number": 5.08, "oxygen_bond_angstrom": 2.414, "share_of_its_oxygens_on_Si": 0.62, "share_of_its_oxygens_on_Hf": 0.46}}, "Si_O_Si_bridges": 38, "oxygens_on_one_Si": 20, "O_O_bonds": 0}, "structure_from_the_learned_potentials": {"cell_angstrom": [10.5, 10.5, 30.0], "elements": "O Si O O O O Si O O O Si O O O Si O O Si O Si O Si O O O Si O Si Si O Si Si O O O O Si O O O O O Si O O O O O Si Si Si Si O O O O O O O O Si O O Si Si Si O O Si O Si O Hf O O O Hf Hf Hf O O O Hf Hf O O O Hf Hf O O Hf O O O O Hf O O Hf Hf Hf O O O O O O Hf O Hf O O O O O Hf O Hf Hf O Hf O Hf O O O O O O Hf O Hf O O O O O Hf Hf O O O O O La O Ba O Ba O O La La O O La O La O La O O", "tags": "1010111101100101101110101000101111011100001000010010101001000001011011002222222111221221121211111221122211222111212121212121212122112212121112111111111111111111111", "positions_angstrom": [[8.652, 4.319, 19.177], [9.276, 6.598, 8.978], [3.577, 0.632, 11.344], [2.996, 5.014, 5.261], [9.298, 1.257, 14.274], [7.291, 7.672, 12.502], [3.015, 3.339, 12.044], [6.605, 7.709, 16.098], [1.563, 6.036, 6.992], [8.54, 6.327, 10.448], [3.374, 0.688, 12.956], [9.256, 2.443, 7.546], [2.486, 1.594, 8.986], [4.883, 0.452, 13.671], [8.118, 1.306, 7.435], [5.348, 6.739, 18.275], [4.579, 3.257, 11.533], [5.619, 5.34, 8.532], [6.262, 2.354, 15.19], [2.654, 0.281, 10.007], [1.758, 2.783, 11.134], [3.418, 9.474, 7.515], [0.236, 4.248, 14.042], [8.483, 7.932, 8.46], [3.868, 1.336, 15.972], [4.455, 5.193, 5.964], [5.246, 6.572, 5.602], [1.819, 4.564, 6.329], [5.273, 1.092, 15.175], [4.248, 5.209, 7.622], [10.093, 2.391, 17.505], [0.377, 3.32, 10.431], [0.064, 9.53, 14.973], [3.013, 2.289, 13.316], [0.328, 7.123, 8.925], [6.622, 5.121, 12.205], [5.944, 6.354, 16.779], [0.158, 4.712, 11.285], [0.644, 3.569, 8.833], [4.739, 2.2, 7.678], [10.146, 8.079, 6.551], [4.772, 8.794, 6.94], [7.83, 6.273, 11.953], [6.522, 4.073, 8.013], [7.016, 1.912, 6.401], [3.622, 9.763, 9.118], [6.17, 6.789, 8.06], [7.841, 0.678, 11.454], [5.922, 2.996, 6.922], [5.887, 7.631, 6.687], [7.916, 1.787, 10.352], [8.675, 8.676, 7.034], [8.79, 2.944, 16.69], [8.685, 10.321, 7.083], [9.545, 2.36, 10.485], [0.257, 4.085, 6.226], [2.465, 3.141, 6.85], [0.334, 1.404, 16.401], [2.119, 8.528, 7.368], [7.323, 1.287, 8.85], [10.026, 3.853, 7.679], [3.101, 0.407, 6.782], [5.366, 3.873, 5.662], [5.877, 4.119, 11.146], [0.922, 7.451, 7.431], [9.834, 0.349, 15.523], [7.038, 3.142, 10.658], [9.201, 5.213, 8.08], [0.056, 5.31, 12.844], [5.3, 5.258, 10.094], [3.167, 1.871, 7.53], [7.318, 8.254, 6.197], [9.646, 2.436, 23.209], [8.292, 9.44, 24.67], [3.041, 5.936, 24.679], [8.291, 5.935, 24.671], [9.659, 5.935, 23.202], [6.99, 4.183, 24.308], [9.659, 9.437, 23.201], [0.843, 6.759, 12.874], [4.282, 2.126, 21.013], [4.288, 9.728, 20.998], [1.744, 7.685, 24.309], [6.996, 7.686, 24.301], [9.283, 5.85, 21.151], [8.233, 0.7, 22.719], [5.842, 2.438, 24.737], [8.808, 0.889, 20.43], [3.216, 6.586, 17.648], [2.983, 4.178, 22.728], [5.845, 10.248, 15.944], [1.737, 0.688, 24.316], [7.58, 0.219, 18.925], [5.136, 1.353, 18.467], [5.374, 9.32, 18.561], [6.854, 6.442, 20.573], [1.617, 7.575, 20.718], [0.589, 2.436, 24.739], [5.512, 4.183, 22.924], [2.58, 0.656, 20.648], [3.66, 4.167, 20.328], [4.407, 5.936, 23.207], [0.263, 4.183, 22.926], [5.851, 5.941, 24.729], [1.533, 9.515, 21.006], [9.655, 2.602, 21.187], [2.995, 7.688, 22.725], [5.511, 0.69, 22.925], [4.395, 2.437, 23.216], [6.728, 8.999, 20.69], [3.96, 10.358, 17.471], [1.878, 2.641, 20.372], [5.852, 9.434, 24.731], [4.493, 6.035, 16.052], [5.522, 7.688, 22.913], [9.357, 9.538, 21.084], [6.99, 0.689, 24.308], [3.104, 7.639, 19.394], [4.406, 9.438, 23.209], [8.484, 7.772, 20.53], [3.033, 2.439, 24.697], [5.23, 7.692, 20.136], [8.234, 4.177, 22.72], [0.346, 3.827, 20.087], [0.6, 5.939, 24.733], [2.572, 0.314, 18.703], [3.04, 9.439, 24.681], [7.031, 5.167, 16.734], [0.263, 0.69, 22.925], [2.982, 0.7, 22.73], [7.482, 4.533, 20.765], [4.28, 5.99, 21.103], [1.738, 4.183, 24.315], [8.283, 2.438, 24.688], [1.583, 5.344, 20.465], [0.274, 7.687, 22.916], [3.325, 8.604, 16.611], [8.246, 7.688, 22.715], [5.786, 0.471, 20.155], [7.226, 9.347, 17.462], [10.498, 7.465, 19.558], [0.599, 9.433, 24.732], [7.117, 2.011, 20.578], [3.748, 7.699, 13.146], [0.48, 3.729, 17.93], [5.709, 8.45, 14.007], [1.41, 6.441, 16.735], [2.339, 3.565, 15.804], [2.81, 4.887, 12.387], [9.962, 10.09, 12.156], [2.324, 10.165, 13.54], [3.329, 4.69, 18.407], [2.693, 6.917, 11.477], [8.363, 3.279, 14.437], [1.338, 10.029, 10.474], [9.912, 1.619, 18.892], [9.74, 6.142, 17.799], [8.928, 5.621, 12.99], [6.644, 3.059, 17.917], [5.726, 4.12, 19.792], [1.878, 8.218, 14.845], [8.624, 10.318, 16.454], [8.177, 7.844, 18.419]]}, "structure_after_r2SCAN": {"cell_angstrom": [10.5, 10.5, 30.0], "elements": "O Si O O O O Si O O O Si O O O Si O O Si O Si O Si O O O Si O Si Si O Si Si O O O O Si O O O O O Si O O O O O Si Si Si Si O O O O O O O O Si O O Si Si Si O O Si O Si O Hf O O O Hf Hf Hf O O O Hf Hf O O O Hf Hf O O Hf O O O O Hf O O Hf Hf Hf O O O O O O Hf O Hf O O O O O Hf O Hf Hf O Hf O Hf O O O O O O Hf O Hf O O O O O Hf Hf O O O O O La O Ba O Ba O O La La O O La O La O La O O", "tags": "1010111101100101101110101000101111011100001000010010101001000001011011002222222111221221121211111221122211222111212121212121212122112212121112111111111111111111111", "positions_angstrom": [[8.999, 4.477, 18.632], [9.276, 6.598, 8.978], [3.728, 0.767, 11.227], [2.996, 5.014, 5.261], [9.576, 1.493, 13.743], [7.242, 7.801, 12.31], [2.927, 3.44, 11.914], [7.021, 7.952, 15.576], [1.563, 6.036, 6.992], [8.518, 6.347, 10.398], [3.799, 0.914, 12.842], [9.256, 2.443, 7.546], [2.486, 1.594, 8.986], [5.392, 1.029, 13.255], [8.118, 1.306, 7.435], [5.848, 6.866, 17.741], [4.525, 3.405, 11.465], [5.619, 5.34, 8.532], [6.634, 2.696, 14.983], [2.7, 0.305, 10.035], [1.673, 2.744, 11.096], [3.418, 9.474, 7.515], [0.408, 4.654, 13.959], [8.483, 7.932, 8.46], [4.271, 1.595, 15.602], [4.455, 5.193, 5.964], [5.246, 6.572, 5.602], [1.819, 4.564, 6.329], [5.69, 1.42, 14.83], [4.248, 5.209, 7.622], [10.518, 2.488, 17.04], [0.301, 3.296, 10.42], [0.461, 9.83, 14.252], [3.041, 2.381, 13.18], [0.328, 7.123, 8.925], [6.715, 5.148, 12.195], [6.475, 6.548, 16.244], [0.003, 4.672, 11.24], [0.644, 3.569, 8.833], [4.739, 2.2, 7.678], [10.146, 8.079, 6.551], [4.772, 8.794, 6.94], [7.824, 6.381, 11.913], [6.522, 4.073, 8.013], [7.016, 1.912, 6.401], [3.622, 9.763, 9.118], [6.17, 6.789, 8.06], [7.737, 0.638, 11.402], [5.922, 2.996, 6.922], [5.887, 7.631, 6.687], [7.86, 1.782, 10.359], [8.675, 8.676, 7.034], [9.183, 3.036, 16.284], [8.685, 10.321, 7.083], [9.473, 2.342, 10.41], [0.257, 4.085, 6.226], [2.465, 3.141, 6.85], [0.754, 1.617, 15.825], [2.119, 8.528, 7.368], [7.323, 1.287, 8.85], [10.026, 3.853, 7.679], [3.101, 0.407, 6.782], [5.366, 3.873, 5.662], [5.89, 4.184, 11.162], [0.922, 7.451, 7.431], [10.221, 0.602, 14.945], [6.997, 3.146, 10.664], [9.201, 5.213, 8.08], [0.151, 5.543, 12.653], [5.358, 5.336, 10.091], [3.167, 1.871, 7.53], [7.318, 8.254, 6.197], [10.076, 2.596, 22.621], [8.721, 9.6, 24.082], [3.47, 6.096, 24.092], [8.72, 6.095, 24.083], [10.088, 6.095, 22.614], [7.419, 4.343, 23.721], [10.088, 9.597, 22.613], [0.841, 7.001, 12.426], [4.68, 2.285, 20.456], [4.711, 9.887, 20.44], [2.174, 7.845, 23.722], [7.425, 7.846, 23.713], [9.807, 5.916, 20.558], [8.662, 0.86, 22.131], [6.271, 2.598, 24.15], [9.235, 1.036, 19.866], [3.728, 6.758, 17.079], [3.412, 4.338, 22.14], [6.248, 10.52, 15.493], [2.166, 0.848, 23.729], [7.955, 0.45, 18.382], [5.498, 1.483, 18.001], [5.801, 9.46, 18.012], [7.33, 6.6, 20.034], [2.055, 7.766, 20.122], [1.018, 2.596, 24.151], [5.941, 4.344, 22.337], [2.957, 0.878, 20.073], [4.038, 4.347, 19.784], [4.836, 6.096, 22.619], [0.692, 4.343, 22.338], [6.28, 6.101, 24.141], [1.962, 9.707, 20.44], [10.093, 2.751, 20.593], [3.425, 7.848, 22.137], [5.94, 0.85, 22.337], [4.824, 2.597, 22.628], [7.184, 9.163, 20.113], [4.373, 10.494, 16.961], [2.272, 2.891, 19.832], [6.282, 9.594, 24.143], [5.053, 6.186, 15.482], [5.951, 7.848, 22.325], [9.794, 9.681, 20.497], [7.419, 0.849, 23.72], [3.556, 7.811, 18.801], [4.836, 9.598, 22.621], [8.968, 7.909, 19.934], [3.462, 2.599, 24.11], [5.688, 7.856, 19.586], [8.663, 4.337, 22.132], [0.737, 4.16, 19.683], [1.029, 6.1, 24.145], [2.945, 0.427, 18.146], [3.47, 9.599, 24.093], [7.653, 5.436, 16.197], [0.692, 0.85, 22.338], [3.411, 0.86, 22.142], [7.85, 4.662, 20.227], [4.738, 6.162, 20.532], [2.167, 4.343, 23.728], [8.712, 2.598, 24.1], [2.102, 5.574, 19.996], [0.703, 7.847, 22.328], [3.875, 8.682, 15.993], [8.676, 7.848, 22.128], [6.196, 0.643, 19.673], [7.666, 9.536, 16.952], [10.919, 7.573, 18.991], [1.028, 9.593, 24.144], [7.537, 2.219, 20.042], [3.781, 7.657, 12.704], [0.845, 3.85, 17.516], [5.582, 8.66, 13.811], [1.898, 6.573, 16.204], [2.701, 3.784, 15.523], [2.62, 4.975, 12.116], [9.712, 9.797, 11.92], [3.273, 10.128, 13.611], [3.748, 4.86, 17.851], [2.713, 7.062, 11.029], [8.652, 3.52, 14.068], [1.472, 9.942, 10.563], [10.381, 1.551, 18.312], [10.005, 6.152, 17.148], [9.026, 5.9, 12.909], [7.034, 3.173, 17.464], [6.113, 4.295, 19.262], [2.088, 8.263, 14.432], [9.093, 10.446, 15.92], [8.613, 7.996, 17.846]]}, "run_times": ["melt and quench of 2 cells with the learned potential PET-MAD, 64 runs (163 atoms): 2,052 to 6,384 s each on 4 vCPUs (AMD EPYC, Intel Xeon).", "r²SCAN relaxation, 128 runs (163 atoms): 150 to 1,364 s each on 16 vCPUs (AMD EPYC, Intel Xeon).", "HSE06 single point, 4 runs (163 atoms): 572 to 714 s each on 16 vCPUs (AMD EPYC)."]}